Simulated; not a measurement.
{"series": "XPS lines: the passivants of one O vacancy (at O100, a vacancy of O) in a stack of amorphous SiO₂ on amorphous InGaZnO₄ (model 2), by the passivant", "what_changes": "the passivant. The atom with the hole differs too, as each member says", "about": "These values are gathered from the members' own records, and the series may have further members that aren't given here. A pair of members is compared in the methods that have both. The methods disagree on it if two put it in opposite orders, each by more than any stated margin, and it's otherwise too close to tell if one is within that margin. Signs are counted likewise. A percentage is null where the mean size is within the margin. Agreement between methods doesn't show that they're right.", "quantities": [{"quantity": "the change that the defect makes in an atom's O 1s binding energy, in eV, with the defect in charge 0", "methods_and_checks": ["XPS binding energies by ΔSCF in VASP 6.6.1, with plane waves to 420 eV and PAW potentials, in the screened hybrid HSE06, the meta-GGA r²SCAN and the GGA PBEsol, each self-consistent. A binding energy is the total energy with one core electron taken from one atom, less the ground state's, with the atoms held. The valence electrons relax about the hole. The hole is spherical and has no spin, and the other core electrons are frozen, so there are no multiplets, spin–orbit splittings, satellites or widths. The structures were relaxed beforehand in our DFT code's HSE06. The runs have the one k-point (¼, ¼, ¼). The electron leaves the cell, and the hole's periodic images are removed by this study's own solution of Komsa and Pasquarello's model, with the layers' calculated optical permittivities. That leaves a lone hole at its nearest interface, with the thick layer on each side going on for ever, and with any layer of under 8.5 Å between them as it is. No layer has free carriers. The defect has the lowest form that a search found near its site, from starts that were built by rule or proposed by learned potentials. It's named as it was built, and its bonds show what it became. Only a few of the added and near atoms have a hole. Most near ones were picked for a bond to an added atom or for the largest change of their potential in our DFT code, so they aren't typical. Each charge has the spin that a search for lower electronic states found in our DFT code, and keeps it with the hole. Of the charges that stayed at the defect, those given are up to three that HSE06 has lowest as the Fermi level crosses the upper half of the gap of amorphous InGaZnO₄, with the one at its top, and the neutral one of a bare O vacancy. None under −4 was tried, and those over +4 only for some impurities and added protons. The defect's own images are removed by that model too, with static permittivities, and its cell is lined up with the clean stack at the far atoms. Each binding energy is calculated as a difference from the same line in a gas, and put on an absolute scale by the measured O 1s at 539.9 eV in H₂O (as given in Huang, J. Chem. Theory Comput., 20, 7990, 2024). A shift uses no measured value. The valence edge of amorphous InGaZnO₄ is its bulk's, at the layer's middle in the clean stack, in each functional's own bands, and a crystal's includes spin–orbit coupling. Its distance from this cell's last filled level is our DFT code's, with r²SCAN's for PBEsol. A measurement from the Fermi level is higher by that level's height over the edge. Against measurements, this study's HSE06 values (r²SCAN's at metals) were off on average by 0.32 eV (28.4%) in 55 shifts of atoms at interfaces or defects (with the right sign in 50 of the 51 of 0.3 eV or more), 0.33 eV (12.1%) in 16 shifts between layers (with the right sign in 16 of the 16 of 0.3 eV or more) and 0.42 eV (42% of a typical shift of 1 eV) in 38 lines counted from another element's or from a metal's Fermi level. Our marks are 25% with nine right signs in ten for each of the first two groups, and 0.5 eV for the third. By those, the first misses. Without GeO₂'s values, whose miss led us to change Ge's PAW file, the first group was 0.29 eV (26.6%) off, and the first misses. 49 more measured values have no calculated one. A measured peak's assignment to a bonding is itself often inferred, and some were measured on another shell, as Ga's and Ge's 3d. Of the shifts in the first two groups, O's 12 were 0.50 eV (32.1%) off. As a test of the frozen core, HSE06's shifts between gas molecules were set against all-electron ΔSCF in PySCF: O 1s was, on average over 15 shifts, 0.02 eV (1%) off. Each value is one atom's, in one small model, and atoms of one bonding differ by a few tenths of an eV in a glass. The core is frozen but for the hole."], "members": [{"member": "a vacancy of O, with 2 F (built at O100), 1.8 Å into the amorphous SiO₂ from interface 2: O124, 2.6 Å from the defect's centre, with bonds to one In, one Si and one Zn", "HSE06": -0.5, "r²SCAN": -0.5, "PBEsol": -0.43}, {"member": "a vacancy of O, with N (built at O100), 1.8 Å into the amorphous SiO₂ from interface 2: O198, 2.7 Å from the defect's centre, with bonds to two Si", "HSE06": -0.02, "r²SCAN": -0.01, "PBEsol": -0.02}], "agreement": {"margin": 0.1, "all methods": {"on_each_member's_sign": {"agree": 1, "disagree": 0, "too_close_to_tell": 1}, "on_each_pair's_order": {"agree": 1, "disagree": 0}}, "r²SCAN against HSE06": {"on_each_member's_sign": {"agree": 1, "disagree": 0, "too_close_to_tell": 1}, "on_each_pair's_order": {"agree": 1, "disagree": 0}, "mean_difference": 0.005, "mean_absolute_difference_as_percent_of_the_mean_size": 1.9, "mean_absolute_difference_in_changes_between_members_as_percent_of_their_mean_size": 2.1}, "PBEsol against HSE06": {"on_each_member's_sign": {"agree": 1, "disagree": 0, "too_close_to_tell": 1}, "on_each_pair's_order": {"agree": 1, "disagree": 0}, "mean_difference": 0.035, "mean_absolute_difference_as_percent_of_the_mean_size": 13.5, "mean_absolute_difference_in_changes_between_members_as_percent_of_their_mean_size": 14.6}}}, {"quantity": "the change that the defect makes in an atom's Si 2p binding energy, in eV, with the defect in charge 0", "methods_and_checks": ["XPS binding energies by ΔSCF in VASP 6.6.1, with plane waves to 420 eV and PAW potentials, in the screened hybrid HSE06, the meta-GGA r²SCAN and the GGA PBEsol, each self-consistent. A binding energy is the total energy with one core electron taken from one atom, less the ground state's, with the atoms held. The valence electrons relax about the hole. The hole is spherical and has no spin, and the other core electrons are frozen, so there are no multiplets, spin–orbit splittings, satellites or widths. The structures were relaxed beforehand in our DFT code's HSE06. The runs have the one k-point (¼, ¼, ¼). The electron leaves the cell, and the hole's periodic images are removed by this study's own solution of Komsa and Pasquarello's model, with the layers' calculated optical permittivities. That leaves a lone hole at its nearest interface, with the thick layer on each side going on for ever, and with any layer of under 8.5 Å between them as it is. No layer has free carriers. The defect has the lowest form that a search found near its site, from starts that were built by rule or proposed by learned potentials. It's named as it was built, and its bonds show what it became. Only a few of the added and near atoms have a hole. Most near ones were picked for a bond to an added atom or for the largest change of their potential in our DFT code, so they aren't typical. Each charge has the spin that a search for lower electronic states found in our DFT code, and keeps it with the hole. Of the charges that stayed at the defect, those given are up to three that HSE06 has lowest as the Fermi level crosses the upper half of the gap of amorphous InGaZnO₄, with the one at its top, and the neutral one of a bare O vacancy. None under −4 was tried, and those over +4 only for some impurities and added protons. The defect's own images are removed by that model too, with static permittivities, and its cell is lined up with the clean stack at the far atoms. Each binding energy is calculated as a difference from the same line in a gas, and put on an absolute scale by the measured Si 2p at 107.3 eV in SiH₄ (as given in Ozaki, arXiv:1607.05544, 2016). A shift uses no measured value. The valence edge of amorphous InGaZnO₄ is its bulk's, at the layer's middle in the clean stack, in each functional's own bands, and a crystal's includes spin–orbit coupling. Its distance from this cell's last filled level is our DFT code's, with r²SCAN's for PBEsol. A measurement from the Fermi level is higher by that level's height over the edge. Against measurements, this study's HSE06 values (r²SCAN's at metals) were off on average by 0.32 eV (28.4%) in 55 shifts of atoms at interfaces or defects (with the right sign in 50 of the 51 of 0.3 eV or more), 0.33 eV (12.1%) in 16 shifts between layers (with the right sign in 16 of the 16 of 0.3 eV or more) and 0.42 eV (42% of a typical shift of 1 eV) in 38 lines counted from another element's or from a metal's Fermi level. Our marks are 25% with nine right signs in ten for each of the first two groups, and 0.5 eV for the third. By those, the first misses. Without GeO₂'s values, whose miss led us to change Ge's PAW file, the first group was 0.29 eV (26.6%) off, and the first misses. 49 more measured values have no calculated one. A measured peak's assignment to a bonding is itself often inferred, and some were measured on another shell, as Ga's and Ge's 3d. Of the shifts in the first two groups, Si's 36 were 0.20 eV (10.8%) off. As a test of the frozen core, HSE06's shifts between gas molecules were set against all-electron ΔSCF in PySCF: Si 2p was, on average over 5 shifts, 0.26 eV (12%) too large. Each value is one atom's, in one small model, and atoms of one bonding differ by a few tenths of an eV in a glass. The core is frozen but for the hole."], "members": [{"member": "a vacancy of O, with 2 F (built at O100), 1.8 Å into the amorphous SiO₂ from interface 2: Si162, bonded to the added F, with bonds to three O and one F", "HSE06": 1.12, "r²SCAN": 1.1, "PBEsol": 1.02}, {"member": "a vacancy of O, with N (built at O100), 1.8 Å into the amorphous SiO₂ from interface 2: Si162, bonded to the added N, with bonds to three O and one N", "HSE06": -0.09}]}, {"quantity": "the change that the defect makes in an atom's In 3d binding energy, in eV, with the defect in charge +1", "methods_and_checks": ["XPS binding energies by ΔSCF in VASP 6.6.1, with plane waves to 420 eV and PAW potentials, in the screened hybrid HSE06, the meta-GGA r²SCAN and the GGA PBEsol, each self-consistent. A binding energy is the total energy with one core electron taken from one atom, less the ground state's, with the atoms held. The valence electrons relax about the hole. The hole is spherical and has no spin, and the other core electrons are frozen, so there are no multiplets, spin–orbit splittings, satellites or widths. The structures were relaxed beforehand in our DFT code's HSE06. The runs have the one k-point (¼, ¼, ¼). The electron leaves the cell, and the hole's periodic images are removed by this study's own solution of Komsa and Pasquarello's model, with the layers' calculated optical permittivities. That leaves a lone hole at its nearest interface, with the thick layer on each side going on for ever, and with any layer of under 8.5 Å between them as it is. No layer has free carriers. The defect has the lowest form that a search found near its site, from starts that were built by rule or proposed by learned potentials. It's named as it was built, and its bonds show what it became. Only a few of the added and near atoms have a hole. Most near ones were picked for a bond to an added atom or for the largest change of their potential in our DFT code, so they aren't typical. Each charge has the spin that a search for lower electronic states found in our DFT code, and keeps it with the hole. Of the charges that stayed at the defect, those given are up to three that HSE06 has lowest as the Fermi level crosses the upper half of the gap of amorphous InGaZnO₄, with the one at its top, and the neutral one of a bare O vacancy. None under −4 was tried, and those over +4 only for some impurities and added protons. The defect's own images are removed by that model too, with static permittivities, and its cell is lined up with the clean stack at the far atoms. Each binding energy is calculated as a difference from the same line in a gas. A shift uses no measured value. The valence edge of amorphous InGaZnO₄ is its bulk's, at the layer's middle in the clean stack, in each functional's own bands, and a crystal's includes spin–orbit coupling. Its distance from this cell's last filled level is our DFT code's, with r²SCAN's for PBEsol. A measurement from the Fermi level is higher by that level's height over the edge. Against measurements, this study's HSE06 values (r²SCAN's at metals) were off on average by 0.32 eV (28.4%) in 55 shifts of atoms at interfaces or defects (with the right sign in 50 of the 51 of 0.3 eV or more), 0.33 eV (12.1%) in 16 shifts between layers (with the right sign in 16 of the 16 of 0.3 eV or more) and 0.42 eV (42% of a typical shift of 1 eV) in 38 lines counted from another element's or from a metal's Fermi level. Our marks are 25% with nine right signs in ten for each of the first two groups, and 0.5 eV for the third. By those, the first misses. Without GeO₂'s values, whose miss led us to change Ge's PAW file, the first group was 0.29 eV (26.6%) off, and the first misses. 49 more measured values have no calculated one. A measured peak's assignment to a bonding is itself often inferred, and some were measured on another shell, as Ga's and Ge's 3d. Of the shifts in the first two groups, In's 2 were 0.20 eV (41%) off, too small. As a test of the frozen core, HSE06's shifts between gas molecules were set against all-electron ΔSCF in PySCF: In 3d was, in one shift, within 0.01 eV (1%). Each value is one atom's, in one small model, and atoms of one bonding differ by a few tenths of an eV in a glass. The core is frozen but for the hole."], "members": [{"member": "a vacancy of O, with H (built at O100), 2.8 Å into the amorphous SiO₂ from interface 2: In31, 3.7 Å from the defect's centre, with bonds to five O", "note": "With the defect in charge +1, H246 lies 1.6 Å from the site of O100, on which it was put.", "HSE06": 0.88, "r²SCAN": 0.84}, {"member": "a vacancy of O, with N (built at O100), 1.6 Å into the amorphous SiO₂ from interface 2: In31, bonded to the added N, with bonds to five O and one N", "HSE06": 0.29, "r²SCAN": 0.28, "PBEsol": 0.27}], "agreement": {"margin": 0.1, "all methods": {"on_each_member's_sign": {"agree": 2, "disagree": 0}, "on_each_pair's_order": {"agree": 1, "disagree": 0}}, "r²SCAN against HSE06": {"on_each_member's_sign": {"agree": 2, "disagree": 0}, "on_each_pair's_order": {"agree": 1, "disagree": 0}, "mean_difference": -0.025, "mean_absolute_difference_as_percent_of_the_mean_size": 4.3, "mean_absolute_difference_in_changes_between_members_as_percent_of_their_mean_size": 5.1}}}, {"quantity": "the change that the defect makes in an atom's O 1s binding energy, in eV, with the defect in charge +1", "methods_and_checks": ["XPS binding energies by ΔSCF in VASP 6.6.1, with plane waves to 420 eV and PAW potentials, in the screened hybrid HSE06, the meta-GGA r²SCAN and the GGA PBEsol, each self-consistent. A binding energy is the total energy with one core electron taken from one atom, less the ground state's, with the atoms held. The valence electrons relax about the hole. The hole is spherical and has no spin, and the other core electrons are frozen, so there are no multiplets, spin–orbit splittings, satellites or widths. The structures were relaxed beforehand in our DFT code's HSE06. The runs have the one k-point (¼, ¼, ¼). The electron leaves the cell, and the hole's periodic images are removed by this study's own solution of Komsa and Pasquarello's model, with the layers' calculated optical permittivities. That leaves a lone hole at its nearest interface, with the thick layer on each side going on for ever, and with any layer of under 8.5 Å between them as it is. No layer has free carriers. The defect has the lowest form that a search found near its site, from starts that were built by rule or proposed by learned potentials. It's named as it was built, and its bonds show what it became. Only a few of the added and near atoms have a hole. Most near ones were picked for a bond to an added atom or for the largest change of their potential in our DFT code, so they aren't typical. Each charge has the spin that a search for lower electronic states found in our DFT code, and keeps it with the hole. Of the charges that stayed at the defect, those given are up to three that HSE06 has lowest as the Fermi level crosses the upper half of the gap of amorphous InGaZnO₄, with the one at its top, and the neutral one of a bare O vacancy. None under −4 was tried, and those over +4 only for some impurities and added protons. The defect's own images are removed by that model too, with static permittivities, and its cell is lined up with the clean stack at the far atoms. Each binding energy is calculated as a difference from the same line in a gas, and put on an absolute scale by the measured O 1s at 539.9 eV in H₂O (as given in Huang, J. Chem. Theory Comput., 20, 7990, 2024). A shift uses no measured value. The valence edge of amorphous InGaZnO₄ is its bulk's, at the layer's middle in the clean stack, in each functional's own bands, and a crystal's includes spin–orbit coupling. Its distance from this cell's last filled level is our DFT code's, with r²SCAN's for PBEsol. A measurement from the Fermi level is higher by that level's height over the edge. Against measurements, this study's HSE06 values (r²SCAN's at metals) were off on average by 0.32 eV (28.4%) in 55 shifts of atoms at interfaces or defects (with the right sign in 50 of the 51 of 0.3 eV or more), 0.33 eV (12.1%) in 16 shifts between layers (with the right sign in 16 of the 16 of 0.3 eV or more) and 0.42 eV (42% of a typical shift of 1 eV) in 38 lines counted from another element's or from a metal's Fermi level. Our marks are 25% with nine right signs in ten for each of the first two groups, and 0.5 eV for the third. By those, the first misses. Without GeO₂'s values, whose miss led us to change Ge's PAW file, the first group was 0.29 eV (26.6%) off, and the first misses. 49 more measured values have no calculated one. A measured peak's assignment to a bonding is itself often inferred, and some were measured on another shell, as Ga's and Ge's 3d. Of the shifts in the first two groups, O's 12 were 0.50 eV (32.1%) off. As a test of the frozen core, HSE06's shifts between gas molecules were set against all-electron ΔSCF in PySCF: O 1s was, on average over 15 shifts, 0.02 eV (1%) off. Each value is one atom's, in one small model, and atoms of one bonding differ by a few tenths of an eV in a glass. The core is frozen but for the hole."], "members": [{"member": "a vacancy of O, with H (built at O100), 2.8 Å into the amorphous SiO₂ from interface 2: O101, 4.1 Å from the defect's centre, with bonds to two In and one Si", "note": "With the defect in charge +1, H246 lies 1.6 Å from the site of O100, on which it was put.", "HSE06": 0.25, "r²SCAN": 0.24, "PBEsol": 0.22}, {"member": "a vacancy of O, with N (built at O100), 1.6 Å into the amorphous SiO₂ from interface 2: O198, bonded to the added N, with bonds to two Si and one N", "HSE06": 2.81, "r²SCAN": 2.74, "PBEsol": 2.79}], "agreement": {"margin": 0.1, "all methods": {"on_each_member's_sign": {"agree": 2, "disagree": 0}, "on_each_pair's_order": {"agree": 1, "disagree": 0}}, "r²SCAN against HSE06": {"on_each_member's_sign": {"agree": 2, "disagree": 0}, "on_each_pair's_order": {"agree": 1, "disagree": 0}, "mean_difference": -0.04, "mean_absolute_difference_as_percent_of_the_mean_size": 2.6, "mean_absolute_difference_in_changes_between_members_as_percent_of_their_mean_size": 2.3}, "PBEsol against HSE06": {"on_each_member's_sign": {"agree": 2, "disagree": 0}, "on_each_pair's_order": {"agree": 1, "disagree": 0}, "mean_difference": -0.025, "mean_absolute_difference_as_percent_of_the_mean_size": 1.6, "mean_absolute_difference_in_changes_between_members_as_percent_of_their_mean_size": 0.4}}}, {"quantity": "the change that the defect makes in an atom's Si 2p binding energy, in eV, with the defect in charge +1", "methods_and_checks": ["XPS binding energies by ΔSCF in VASP 6.6.1, with plane waves to 420 eV and PAW potentials, in the screened hybrid HSE06, the meta-GGA r²SCAN and the GGA PBEsol, each self-consistent. A binding energy is the total energy with one core electron taken from one atom, less the ground state's, with the atoms held. The valence electrons relax about the hole. The hole is spherical and has no spin, and the other core electrons are frozen, so there are no multiplets, spin–orbit splittings, satellites or widths. The structures were relaxed beforehand in our DFT code's HSE06. The runs have the one k-point (¼, ¼, ¼). The electron leaves the cell, and the hole's periodic images are removed by this study's own solution of Komsa and Pasquarello's model, with the layers' calculated optical permittivities. That leaves a lone hole at its nearest interface, with the thick layer on each side going on for ever, and with any layer of under 8.5 Å between them as it is. No layer has free carriers. The defect has the lowest form that a search found near its site, from starts that were built by rule or proposed by learned potentials. It's named as it was built, and its bonds show what it became. Only a few of the added and near atoms have a hole. Most near ones were picked for a bond to an added atom or for the largest change of their potential in our DFT code, so they aren't typical. Each charge has the spin that a search for lower electronic states found in our DFT code, and keeps it with the hole. Of the charges that stayed at the defect, those given are up to three that HSE06 has lowest as the Fermi level crosses the upper half of the gap of amorphous InGaZnO₄, with the one at its top, and the neutral one of a bare O vacancy. None under −4 was tried, and those over +4 only for some impurities and added protons. The defect's own images are removed by that model too, with static permittivities, and its cell is lined up with the clean stack at the far atoms. Each binding energy is calculated as a difference from the same line in a gas, and put on an absolute scale by the measured Si 2p at 107.3 eV in SiH₄ (as given in Ozaki, arXiv:1607.05544, 2016). A shift uses no measured value. The valence edge of amorphous InGaZnO₄ is its bulk's, at the layer's middle in the clean stack, in each functional's own bands, and a crystal's includes spin–orbit coupling. Its distance from this cell's last filled level is our DFT code's, with r²SCAN's for PBEsol. A measurement from the Fermi level is higher by that level's height over the edge. Against measurements, this study's HSE06 values (r²SCAN's at metals) were off on average by 0.32 eV (28.4%) in 55 shifts of atoms at interfaces or defects (with the right sign in 50 of the 51 of 0.3 eV or more), 0.33 eV (12.1%) in 16 shifts between layers (with the right sign in 16 of the 16 of 0.3 eV or more) and 0.42 eV (42% of a typical shift of 1 eV) in 38 lines counted from another element's or from a metal's Fermi level. Our marks are 25% with nine right signs in ten for each of the first two groups, and 0.5 eV for the third. By those, the first misses. Without GeO₂'s values, whose miss led us to change Ge's PAW file, the first group was 0.29 eV (26.6%) off, and the first misses. 49 more measured values have no calculated one. A measured peak's assignment to a bonding is itself often inferred, and some were measured on another shell, as Ga's and Ge's 3d. Of the shifts in the first two groups, Si's 36 were 0.20 eV (10.8%) off. As a test of the frozen core, HSE06's shifts between gas molecules were set against all-electron ΔSCF in PySCF: Si 2p was, on average over 5 shifts, 0.26 eV (12%) too large. Each value is one atom's, in one small model, and atoms of one bonding differ by a few tenths of an eV in a glass. The core is frozen but for the hole."], "members": [{"member": "a vacancy of O, with H (built at O100), 2.8 Å into the amorphous SiO₂ from interface 2: Si162, bonded to the added H, with bonds to three O and one H", "note": "With the defect in charge +1, H246 lies 1.6 Å from the site of O100, on which it was put.", "HSE06": 0.99, "r²SCAN": 0.96, "PBEsol": 0.92}, {"member": "a vacancy of O, with N (built at O100), 1.6 Å into the amorphous SiO₂ from interface 2: Si162, bonded to the added N, with bonds to three O and one N", "HSE06": 1.09, "r²SCAN": 1.04, "PBEsol": 1.0}], "agreement": {"margin": 0.1, "all methods": {"on_each_member's_sign": {"agree": 2, "disagree": 0}, "on_each_pair's_order": {"agree": 0, "disagree": 0, "too_close_to_tell": 1}}, "r²SCAN against HSE06": {"on_each_member's_sign": {"agree": 2, "disagree": 0}, "on_each_pair's_order": {"agree": 0, "disagree": 0, "too_close_to_tell": 1}, "mean_difference": -0.04, "mean_absolute_difference_as_percent_of_the_mean_size": 3.8, "mean_absolute_difference_in_changes_between_members_as_percent_of_their_mean_size": 20.0}, "PBEsol against HSE06": {"on_each_member's_sign": {"agree": 2, "disagree": 0}, "on_each_pair's_order": {"agree": 0, "disagree": 0, "too_close_to_tell": 1}, "mean_difference": -0.08, "mean_absolute_difference_as_percent_of_the_mean_size": 7.7, "mean_absolute_difference_in_changes_between_members_as_percent_of_their_mean_size": 20.0}}}]}